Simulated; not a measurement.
{"formula": "Li13P4N10Cl3", "space_group": "Fm-3m", "property": "spin–orbit splittings at the band edges", "method": {"name": "r²SCAN with spin–orbit coupling", "program": "dft", "known_error": "In our tests on 11 semiconductors with no atom heavier than tellurium, r²SCAN's split-off energies were typically 5% under the measured ones (in Carrier and Wei, arXiv:cond-mat/0403409), while its gaps are usually too narrow, and its spin splittings have had only one test against measurement (Sakano et al., arXiv:1205.3005)."}, "notes": ["The bands, and so the gap, were made self-consistent with spin–orbit coupling, with no atom moved.", "The crystal has an inversion, which with time reversal keeps every level twofold, so no band's spins are split.", "The remaining notes are on the crystal's structure and ground state.", "The gap in r²SCAN is typically 20 to 30% too narrow, by our tests."], "values": {"r²SCAN_gap_without_the_coupling_eV": 4.22, "r²SCAN_gap_with_the_coupling_eV": 4.22, "valence_top_at": "X", "conduction_bottom_at": "Γ", "valence_spin_splitting_meV": 0, "valence_spin_splitting_coefficient_α_eV_Å": 0, "conduction_spin_splitting_meV": 0, "conduction_spin_splitting_coefficient_α_eV_Å": 0}, "structure": {"cell": {"a": 13.852}, "sites": [["Li", "24e", 0.144, 0, 0], ["Li", "32f", 0.3718, 0.3718, 0.3718], ["Li", "48h", 0, 0.1821, 0.1821], ["P", "32f", 0.1776, 0.1776, 0.1776], ["N", "32f", 0.1123, 0.1123, 0.1123], ["N", "48g", 0.1133, 0.25, 0.25], ["Cl", "24e", 0.3162, 0, 0]], "relaxed_in": "r²SCAN", "starting_structure": "a measured one from the Crystallography Open Database"}, "ground_state": {"method": "r²SCAN", "program": "dft", "energy_above_hull_meV_per_atom": 0, "magnetic_order": "none"}, "notes_on_the_results": {"notes": ["Without the coupling, neither edge is a threefold level that lies clear of the other bands, so no split-off energy is given."]}, "run_times": {"this_property": ["r²SCAN+SOC single point with band energies (60 atoms, 16 k-points, with a search for the band edges over many further k-points): 28 s on 16 vCPUs (AMD EPYC)."]}}